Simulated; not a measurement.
{"formula": "Ca2Sb2O2Se3", "space_group": "C2/m", "property": "Seebeck coefficient against doping and temperature", "of": {"carriers": "electrons"}, "method": {"name": "Boltzmann equation at a constant relaxation time, on r²SCAN's bands with spin–orbit coupling", "program": "The DFT code and BoltzTraP2 26.3.1", "known_error": "In our tests on 18 doped crystals with gaps under 1 eV in r²SCAN, it missed 76 measured coefficients by 24 μV/K in the median, and nine in ten by under 100."}, "notes": ["BoltzTraP2 interpolated the bands from 604 k-points that symmetry leaves distinct, and misses further points near the edges by about 2 meV.", "Each mass is that of one parabolic band with as many electrons and the same conductivity or Seebeck coefficient. Those are of the electrons alone, and count the undoped crystal's own among them.", "While one sign of carrier conducts, the coefficient depends on how the relaxation time changes with energy, and not on its length. The second set of values has scattering in proportion to the density of states, which in doped crystals missed measurements by more, nearly always falling short, and sometimes had the wrong sign.", "Doping only moves the Fermi level in the static crystal's bands, which is crude at 10²¹ per cm³. Phonon drag and polarons are left out, and whether the crystal can be so doped or so heated isn't calculated."], "caution": "Some of these results are doubtful; see the notes after them.", "structure": {"cell": {"a": 12.988, "b": 3.924, "c": 9.194, "beta": 122.1}, "sites": [["Ca", "4i", 0.1129, 0, 0.4014], ["Sb", "4i", 0.305, 0, 0.8567], ["O", "4i", 0.3133, 0, 0.648], ["Se", "2a", 0, 0, 0], ["Se", "4i", 0.3758, 0, 0.3034]], "relaxed_in": "r²SCAN", "starting_structure": "a calculated one, made by putting other elements into a structure from the Materials Project or the Crystallography Open Database and relaxing it with the learned potential PET-OMat"}, "values": {"net_doping_per_cm3": [1e+18, 1e+19, 1e+20, 1e+21], "seebeck_coefficient_microvolt_per_K": {"300 K": [-462, -268, -106, -51], "600 K": [-321, -370, -196, -87], "900 K": [-53, -296, -259, -112]}, "seebeck_coefficient_with_scattering_by_density_of_states_microvolt_per_K": {"300 K": [-406, -216, -65, -12], "600 K": [-39, -289, -121, -18], "900 K": [158, -62, -162, -33]}, "seebeck_coefficient_by_axis_microvolt_per_K": {"best conducting": {"300 K": [-463, -269, -108, -52], "600 K": [-328, -372, -198, -85], "900 K": [-72, -306, -260, -107]}, "second": {"300 K": [-460, -266, -104, -51], "600 K": [-321, -367, -194, -94], "900 K": [-32, -289, -263, -126]}, "third": {"300 K": [-455, -261, -98, -32], "600 K": [-227, -348, -174, -62], "900 K": [48, -202, -228, -91]}}, "conductivity_over_relaxation_time_1e18_per_ohm_m_s": {"300 K": [0.086, 0.86, 8.3, 75], "600 K": [0.13, 0.82, 8.0, 70], "900 K": [0.75, 1.0, 7.5, 63]}, "conductivity_over_relaxation_time_by_axis_1e18_per_ohm_m_s": {"best conducting": {"300 K": [0.17, 1.7, 16, 150], "600 K": [0.26, 1.6, 16, 140], "900 K": [1.4, 2.1, 15, 130]}, "second": {"300 K": [0.078, 0.77, 7.3, 64], "600 K": [0.11, 0.73, 7.0, 61], "900 K": [0.68, 0.93, 6.6, 57]}, "third": {"300 K": [0.013, 0.13, 1.2, 7.1], "600 K": [0.02, 0.12, 1.1, 6.5], "900 K": [0.12, 0.15, 0.9, 5.9]}}, "undoped_seebeck_coefficient_microvolt_per_K": {"300 K": 48, "600 K": 1, "900 K": -11}, "undoped_seebeck_coefficient_with_scattering_by_density_of_states_microvolt_per_K": {"300 K": 424, "600 K": 240, "900 K": 177}, "undoped_seebeck_coefficient_by_axis_microvolt_per_K": {"best conducting": {"300 K": 67, "600 K": -8, "900 K": -30}, "second": {"300 K": -16, "600 K": 3, "900 K": 11}, "third": {"300 K": 136, "600 K": 81, "900 K": 82}}, "undoped_conductivity_over_relaxation_time_1e18_per_ohm_m_s": {"300 K": 0.00071, "600 K": 0.11, "900 K": 0.75}, "undoped_conductivity_over_relaxation_time_by_axis_1e18_per_ohm_m_s": {"best conducting": {"300 K": 0.0014, "600 K": 0.21, "900 K": 1.4}, "second": {"300 K": 0.00058, "600 K": 0.092, "900 K": 0.68}, "third": {"300 K": 0.00013, "600 K": 0.019, "900 K": 0.13}}, "undoped_carriers_of_each_sign_per_cm3": {"300 K": 3600000000000000.0, "600 K": 5.8e+17, "900 K": 4.4e+18}, "fermi_level_above_the_conduction_band_bottom_eV": {"300 K": [-0.07, -0.01, 0.09, 0.32], "600 K": [-0.19, -0.08, 0.06, 0.31], "900 K": [-0.24, -0.17, 0.01, 0.28]}, "conductivity_mass_in_electron_masses": {"300 K": [0.33, 0.33, 0.34, 0.38], "600 K": [0.34, 0.34, 0.35, 0.4], "900 K": [0.37, 0.37, 0.38, 0.45]}, "seebeck_mass_in_electron_masses": {"300 K": [0.78, 0.79, 0.84, 1.7], "600 K": [0.91, 0.92, 1.0, 1.5], "900 K": [1.1, 1.1, 1.2, 1.4]}, "highest_power_factor_over_relaxation_time_1e10_W_per_m_K2_s": {"300 K": 20, "600 K": 55, "900 K": 84}, "doping_at_that_power_factor_per_cm3": {"300 K": 8e+20, "600 K": 8e+20, "900 K": 7e+20}, "seebeck_coefficient_at_that_power_factor_microvolt_per_K": {"300 K": -56, "600 K": -98, "900 K": -136}, "with_a_coefficient_of_at_least_100_microvolt_per_K": {"highest_power_factor_over_relaxation_time_1e10_W_per_m_K2_s": {"300 K": 9.4, "600 K": 55}, "doping_at_that_power_factor_per_cm3": {"300 K": 9e+19, "600 K": 7e+20}, "seebeck_coefficient_at_that_power_factor_microvolt_per_K": {"300 K": -112, "600 K": -101}}, "gap_of_these_bands_eV": 0.41}, "ground_state": {"method": "r²SCAN", "program": "dft", "energy_above_hull_meV_per_atom": 4, "magnetic_order": "none"}, "notes_on_the_results": {"notes": ["The undoped crystal's own electrons and holes change the coefficient by 10 μV/K or more up to 10¹⁸ per cm³ at 600 K and up to 10¹⁹ at 900 K, and the second set's often at heavier doping and lower temperature too. Those values hang on the gap, and on giving electrons and holes the same relaxation time. r²SCAN usually makes a gap too narrow. HSE06 gives these bands a gap of 0.63 eV.", "The bands have a gap of 0.41 eV, against a gap of 0.44 eV without spin–orbit coupling.", "Within 0.3 eV of their bottom, the conduction bands have minima at a point near k = (1, 0.31, 0) (2 valleys), at Γ (one valley, 0.21 eV higher), at a point near k = (0, 0.5, 0.5) (2 valleys, 0.25 eV higher) and at a point near k = (0.37, 0.5, 0.12) (4 valleys, 0.25 eV higher). Here k is in the reciprocal axes of the conventional cell. Valleys with a barrier of under 15 meV between them count as one.", "The undoped values hang on the gap, and the coefficient above all on the assumption that electrons and holes have the same relaxation time. At 900 K the two sets disagree even in its sign, so the bands alone don't settle it. At 300 K they hold only for a perfect crystal, since a real one's defects can outnumber so few carriers.", "The values without an axis are for grains of all orientations side by side. In so low a symmetry the axes are the conductivity's principal ones, which are found anew at each doping and temperature. It can conduct under 5% as well along the third as it does at best, so the coefficient there is of little use, and a few carriers of the other sign can set it.", "The highest power factor is sought among the dopings of 10¹⁷ to 10²¹ per cm³ that give the coefficient the carriers' own sign, and leave the Fermi level within 0.5 eV of the gap. At 300 and 600 K its coefficient is under 100 μV/K in size, so the carriers' own conduction of heat would leave a poor thermoelectric.", "The remaining notes are on the crystal's structure and ground state.", "In r²SCAN, a gap as narrow as this crystal's is often half the real one, or less."]}, "run_times": {"this_property": ["r²SCAN+SOC single point with band energies, 4 runs (9 atoms, 108 k-points): from 23 s (bands at 51 k-points) to 61 s (bands at 275 k-points) on 16 vCPUs (AMD EPYC), summing to 2.7 min.", "BoltzTraP2, band interpolation and Boltzmann transport (9 atoms, 3 bands, 604 irreducible k-points): 28 s on 4 vCPUs (AMD EPYC).", "BoltzTraP2, band interpolation and search for valleys (9 atoms, 3 bands, 604 irreducible k-points): 25 s on 4 vCPUs (AMD EPYC).", "Together these used 46 vCPU-minutes."]}}